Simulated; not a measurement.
{"formula": "MoRu7", "space_group": "P-6m2", "property": "a calculation that gave no result", "of": {"calculation": "a search for hops corrected by DFT", "settings": {"ion": "Ru", "by": "interstitial", "directions": 1}}, "method": {"name": "a search for hops corrected by DFT, for the crystal as relaxed in r²SCAN", "program": "UPET 0.3.1, and the DFT code"}, "structure": {"cell": {"a": 5.436, "c": 4.293}, "sites": [["Mo", "1a", 0, 0, 0], ["Ru", "1d", "1/3", "2/3", 0.5], ["Ru", "3j", 0.497, 0.503, 0], ["Ru", "3k", 0.8311, 0.1689, 0.5]], "relaxed_in": "r²SCAN", "starting_structure": "an ordered model of a disordered alloy, made by putting other elements into a structure from the Materials Project or the Crystallography Open Database and relaxing it with the learned potential PET-OMat"}, "ground_state": {"method": "r²SCAN", "program": "dft", "energy_above_hull_meV_per_atom": 0, "magnetic_order": "none"}, "notes_on_the_results": {"notes": ["No barrier is given for interstitial Ru, since DFT didn't settle the saddle in 10 steps from the learned potential's structure. The search ran in the learned potential PET-MAD, in a supercell of 48 atoms that repeats every 8.6 Å, with the crystal's lattice held. The interstitial is neutral, since the crystal is a metal. As the potential relaxes it in this supercell, without DFT, the interstitial can rest in several forms. Form A is a pair of Ru atoms 2.18 Å apart that share one Ru2 site. Form B, which is 0.03 eV higher, is at (0.54, 0.08, 0.35), with 4 Ru at 2.20 to 2.34 Å, 4 more Ru at 2.77 to 2.80 Å and 2 Mo at 3.13 Å. Form C, which is 0.16 eV higher, is at (0.00, 0.00, 0.25), with 1 Mo at 2.21 Å and 3 Ru at 2.30 Å (1 atom of Mo has moved 1.1 Å). Form D, which is 0.20 eV higher, is a pair of Ru atoms 2.19 Å apart that share one Ru2 site. In r²SCAN, form B is the lowest, and form A is 0.14 eV higher. Energies are counted from the interstitial's lowest form, and the potential's values, in the same supercell, are in brackets. Those, and the lengths of the hops, come from structures that the potential relaxed and DFT didn't. The interstitial's hop calculated in r²SCAN is one from form B to form B, in which 2 atoms move together, by 1.56 and 1.55 Å, with its saddle at 0.78 eV (0.26). DFT's steps broke off before they had settled the saddle at 0.78 eV, so that energy is only the last step's, and is no result. The potential's own energies, on structures that it relaxed and DFT didn't, give 0.26 eV in this supercell. Taken as they stand, DFT's give a path along c at 0.78 eV. That figure comes from a run that broke down, so it is no result. The path also needs 1 other kind of hop, with a lower saddle, which only the potential calculated. In the supercell the potential has 0.26 eV for the saddle that limits its own easiest path, and on the same structures, with no atom moved, a second potential, PET-OMat, has 0.08 eV."]}, "run_times": {"this_calculation": ["The learned potential PET-MAD, relaxations and nudged elastic bands for an interstitial's hops (49 atoms, at least 16 paths, minima and saddles relaxed again with 289 atoms): 34 min on 16 vCPUs (AMD EPYC).", "The learned potential PET-MAD, finite-difference Hessian to precondition DFT's steps, 3 runs (49 atoms): 33 to 36 s each on 4 vCPUs (AMD EPYC), summing to 1.7 min.", "r²SCAN single point, 17 runs (49 atoms, 5×5×5 k-mesh): 79 s to 3.1 min each on 16 vCPUs, summing to 37 min.", "Together these used 19 vCPU-hours."]}}